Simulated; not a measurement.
{"layers_of": "CHC", "formula": "C2H", "series": "Only the coverage changes.", "face": "γ-TiAl(110)", "about": "Part of a network of reactions for the thermal atomic layer deposition of TiAl on itself. The slab was cut from the crystal at rev-vdW-DF2's lattice (a = 2.808, c = 4.064 Å), and is 8.4 Å thick, with its lowest 57% of atoms held and Al outermost. Its indices are those of the usual four-atom cell, whose a is √2 times that one. In rev-vdW-DF2 it had the lowest surface energy, by only 1 to 3%, of 8 endings of 5 low-index faces that aren't polar, each in its smallest cell, at chemical potentials midway between those of the film's equilibria with its two neighbouring solids. In rev-vdW-DF2's tests of this slab with Cl, CO and an adatom, a finer k-mesh than the energies' moved an energy of adsorption by up to 0.02 eV (1.3%), a wider cell (where the site was the same) by 0.02 eV (1.4%), and more held layers by 0.09 eV (6.0%), where the percentages are of those energies' mean size. The film is taken to be this form of the crystal, though it may grow in another, or be amorphous. The clean slab has no moment in rev-vdW-DF2, but r²SCAN+rVV10 has a magnetic state that is 5 meV an atom lower, which isn't used.", "method": "Plane-wave PAW DFT in our DFT code. rev-vdW-DF2 made the structures and vibrations, from starts that learned potentials proposed, and r²SCAN+rVV10, optB88-vdW and RPBE are single points on those structures. optB88-vdW is close kin to rev-vdW-DF2, so their agreement shows little. RPBE has no dispersion, so it binds large fragments too weakly, to the slab and to each other. A star marks what is adsorbed. Energies are electronic, with no zero-point energy unless they say so. PET-MAD ran with D3 dispersion. The slab is Al48Ti36, with its lowest 48 atoms held, in a cell of 1.37 nm² by 27.5 Å, with a dipole correction. Its k-mesh is 2×2 shifted for structures and 3×3 for energies, which are extrapolated from a Gaussian smearing of 0.2 eV. Each energy had a search for lower electronic states. rev-vdW-DF2's also tested for a magnet, and the other methods have spin only where it found one. Each layer is the lowest that was found with every copy whole and touching the slab, and with no atom of the slab over about 1.8 Å from its site. It has to repeat with the cell, so an order that doesn't fit is missed. Copies may not come within bonding distance, of about 1.25 single bonds, except by metal, Si or B atoms, or as bare P. Nothing here tests a layer against breaking up, or against a compound of the film.", "known_errors": ["Against 9 binding energies of H, O and small molecules on Ru, Rh and Ir, derived from measurements, the mean absolute error was 0.33 eV (29% of the mean size) in rev-vdW-DF2, 0.49 (43%) in r²SCAN+rVV10, 0.33 (29%) in optB88-vdW and 0.29 (25%) in RPBE. In rev-vdW-DF2, all of them were too strong. RPBE's error is mostly that of NH₃ and two alkanes, which it binds too weakly or not at all. In rev-vdW-DF2, 7 differences between them of over 0.2 eV (0.61 on average) were 25% off, and 100% had the right sign. So rev-vdW-DF2 missed our pass mark (0.2 eV and 25%, with differences under 50% off and 85% right in sign). Trends between faces are barely tested. No measured case had a halogen, a precursor or a large ligand, or was on Mo or a compound.", "Against the 7 densest layers seen in vacuum on Ru and Rh, the mean absolute error was 0.10 of a layer (17% of the mean size) in rev-vdW-DF2, 0.14 (23%) in r²SCAN+rVV10, 0.10 (17%) in optB88-vdW and 0.08 (14%) in RPBE. Ours end where one more molecule binds by under 30 kT, partly at assumed temperatures, and Cl's and Br's were 56% and 31% too dense in rev-vdW-DF2, though slow sticking may limit the measured ones. Against 2 measured falls of binding with coverage on Ru, the mean absolute error was 0.18 eV (41% of the mean size) in rev-vdW-DF2, 0.15 (34%) in r²SCAN+rVV10, 0.18 (40%) in optB88-vdW and 0.07 (16%) in RPBE. So rev-vdW-DF2 met our pass mark (20% in the layers, and 0.2 eV and 50% in the falls). No measured case was of a large ligand, or on Mo or a compound.", "For 42 random fragments and faces, a search twice as long from another seed differed by 0.010 eV a copy on average over 216 counts (4% of their mean change with coverage), and 0.24 at worst, where no atom of the slab had moved by over 0.8 Å. Where one had, it was 0.037 eV a copy on average over 69 counts (11% of their mean change with coverage), and 0.23 at worst.", "In 54 random cases with no spin in the narrower cells, VASP's r²SCAN+rVV10 gave the changes in a copy's mean energy with coverage within 0.011 eV of this program's on average (2.4% of their mean size), and 0.05 eV at worst."], "search": "At each count the learned potential PET-MAD began 80 to 112 relaxations, of ordered and random arrangements and of changes to the lowest. Another learned potential also ranked the lowest, with short anneals. DFT relaxed up to 4 of each count, and a lower one may exist.", "reaction": "2 CH4(g) → CHC* + 3.5 H2(g)", "how_to_read": "A further copy's energy is the mean for those added since the row before. Structures have z from the clean slab's highest atom. Distances between copies leave out H. Only the last listed copy vibrates, with everything else still, and it needn't be a typical one.", "clean_face_in_rev-vdW-DF2": {"sides_Å": [[12.19, 0.0], [-4.06, 11.23]], "repeats_of_its_smallest_cell": 12, "work_function_eV": 4.29, "highest_atoms_Å": "Ti 6.10 0.00 -1.32; Ti 2.03 0.00 -1.32; Ti 10.16 0.00 -1.32; Ti 6.09 2.81 -1.32; Ti 2.03 2.81 -1.32; Ti 10.16 2.81 -1.32; Ti 6.09 5.62 -1.32; Ti 2.03 5.62 -1.32; Ti -2.03 5.62 -1.32; Ti 6.09 8.43 -1.32; Ti 2.03 8.43 -1.32; Ti -2.03 8.42 -1.32; Al 8.13 1.40 0.00; Al 4.06 1.40 0.00; Al 0.00 1.40 0.00; Al 8.13 4.21 0.00; Al 4.06 4.21 0.00; Al 0.00 4.21 0.00; Al 8.13 7.02 0.00; Al 4.06 7.02 0.00; Al 0.00 7.02 0.00; Al 8.13 9.83 0.00; Al 4.06 9.83 0.00; Al 0.00 9.83 0.00"}, "layers": [{"copies": 1, "per_nm²": 0.7, "each_further_copy_eV": {"rev-vdW-DF2": 2.07, "r²SCAN+rVV10": 2.32, "optB88-vdW": 2.04, "RPBE": 2.82, "range": "0.78 eV, 34% of their mean size (0.28 eV without RPBE)", "signs": "agree"}, "in_rev-vdW-DF2": {"copies_by_their_bonds": {"C to 2 Al and 1 Ti; C to 2 Al and 2 Ti": 1}, "bonds_to_the_slab_Å": {"C–Al": "2.05 to 2.18", "C–Ti": "2.02 to 2.36"}, "mean_bader_charge_e": -2.66, "work_function_eV": 4.16, "largest_move_of_a_slab_atom_Å": 0.3, "the_last_copy's_wavenumbers_cm-1": "317 356 409 463 517 729 1005 1117 2967", "structure_Å": "C 10.02 4.15 0.22; C 9.34 3.04 0.82; H 9.65 2.65 1.80"}}, {"copies": 4, "per_nm²": 2.9, "each_further_copy_eV": {"rev-vdW-DF2": 2.09, "r²SCAN+rVV10": 2.34, "optB88-vdW": 2.06, "RPBE": 2.84, "range": "0.78 eV, 33% of their mean size (0.28 eV without RPBE)", "signs": "agree"}, "mean_of_all_copies_eV": {"rev-vdW-DF2": 2.08, "r²SCAN+rVV10": 2.33, "optB88-vdW": 2.05, "RPBE": 2.83}, "in_rev-vdW-DF2": {"copies_by_their_bonds": {"C to 2 Al and 1 Ti; C to 2 Al and 2 Ti": 4}, "bonds_to_the_slab_Å": {"C–Al": "1.99 to 2.20", "C–Ti": "1.99 to 2.47"}, "to_the_nearest_other_copy_Å": "3.41 to 3.64", "mean_bader_charge_e": -2.7, "work_function_eV": 3.88, "largest_move_of_a_slab_atom_Å": 0.39, "the_last_copy's_wavenumbers_cm-1": "329 367 438 487 522 729 996 1084 2933", "structure_Å": "C 6.26 1.44 0.20; C 6.98 0.36 0.84; H 6.64 -0.01 1.82; C 6.08 9.80 0.20; C 6.72 8.67 0.78; H 6.41 8.24 1.75; C 10.06 4.25 0.25; C 9.34 3.24 0.96; H 9.70 2.87 1.93; C 2.18 7.11 0.21; C 2.96 8.18 0.82; H 2.64 8.55 1.81"}}, {"copies": 6, "per_nm²": 4.4, "each_further_copy_eV": {"rev-vdW-DF2": 2.65, "r²SCAN+rVV10": 2.92, "optB88-vdW": 2.61, "RPBE": 3.42, "range": "0.81 eV, 28% of their mean size (0.31 eV without RPBE)", "signs": "agree"}, "mean_of_all_copies_eV": {"rev-vdW-DF2": 2.27, "r²SCAN+rVV10": 2.53, "optB88-vdW": 2.24, "RPBE": 3.03}, "in_rev-vdW-DF2": {"copies_by_their_bonds": {"C to 2 Al and 1 Ti; C to 2 Al and 2 Ti": 6}, "bonds_to_the_slab_Å": {"C–Al": "1.99 to 2.28", "C–Ti": "1.98 to 2.47"}, "to_the_nearest_other_copy_Å": "3.07 to 3.57", "mean_bader_charge_e": -2.69, "work_function_eV": 3.75, "largest_move_of_a_slab_atom_Å": 0.37, "the_last_copy's_wavenumbers_cm-1": "313 374 440 449 510 717 1000 1125 2950", "structure_Å": "C 6.17 9.66 0.22; C 6.89 8.59 0.85; H 6.54 8.17 1.81; C -2.16 7.03 0.22; C -1.35 6.06 0.95; H -1.73 5.63 1.89; C 2.20 7.17 0.27; C 2.99 8.19 0.92; H 2.68 8.58 1.90; C 10.14 1.50 0.21; C 9.43 2.52 0.92; H 9.81 2.91 1.88; C 6.33 4.13 0.24; C 7.00 5.24 0.85; H 6.70 5.58 1.86; C 1.78 4.12 0.26; C 1.01 3.09 0.90; H 1.30 2.74 1.90"}}, {"copies": 8, "per_nm²": 5.8, "each_further_copy_eV": {"rev-vdW-DF2": 2.94, "r²SCAN+rVV10": 3.21, "optB88-vdW": 2.89, "RPBE": 3.73, "range": "0.84 eV, 26% of their mean size (0.32 eV without RPBE)", "signs": "agree"}, "mean_of_all_copies_eV": {"rev-vdW-DF2": 2.44, "r²SCAN+rVV10": 2.7, "optB88-vdW": 2.4, "RPBE": 3.2}, "in_rev-vdW-DF2": {"copies_by_their_bonds": {"C to 2 Al and 1 Ti; C to 2 Al and 2 Ti": 6, "C to 1 Al and 1 Ti; C to 2 Al and 2 Ti": 1, "C to 2 Al and 1 Ti (×2)": 1}, "bonds_to_the_slab_Å": {"C–Al": "1.95 to 2.38", "C–Ti": "1.96 to 2.63"}, "to_the_nearest_other_copy_Å": "2.75 to 3.51", "mean_bader_charge_e": -2.66, "work_function_eV": 3.76, "largest_move_of_a_slab_atom_Å": 0.38, "the_last_copy_is_bonded": "C to 2 Al and 1 Ti (×2)", "the_last_copy's_wavenumbers_cm-1": "321 368 408 480 490 543 937 1031 2884", "structure_Å": "C -1.79 7.13 0.19; C -1.09 6.05 0.84; H -1.42 5.73 1.85; C 6.06 9.92 0.16; C 5.39 11.00 0.79; H 5.81 11.50 1.68; C 1.78 10.01 0.24; C 1.14 8.94 0.94; H 1.46 8.65 1.95; C 5.93 6.85 0.30; C 6.72 7.46 1.23; H 6.38 8.04 2.11; C 2.12 1.47 0.27; C 2.82 0.42 0.95; H 2.49 0.05 1.93; C 1.93 4.43 0.29; C 2.61 5.55 0.90; H 2.20 6.05 1.78; C 6.13 4.06 0.26; C 5.43 3.02 0.95; H 5.83 2.57 1.88; C 9.39 2.83 0.71; C 10.84 2.77 0.93; H 11.26 3.12 1.89"}}, {"copies": 10, "per_nm²": 7.3, "each_further_copy_eV": {"rev-vdW-DF2": 3.65, "r²SCAN+rVV10": 3.95, "optB88-vdW": 3.51, "RPBE": 4.19, "range": "0.68 eV, 18% of their mean size (0.44 eV without RPBE)", "signs": "agree"}, "mean_of_all_copies_eV": {"rev-vdW-DF2": 2.68, "r²SCAN+rVV10": 2.95, "optB88-vdW": 2.62, "RPBE": 3.4}, "in_rev-vdW-DF2": {"copies_by_their_bonds": {"C to 2 Al and 1 Ti; C to 2 Al and 2 Ti": 8, "C to 2 Al": 1, "C to 1 Al; C to 2 Al": 1}, "bonds_to_the_slab_Å": {"C–Al": "1.97 to 2.46", "C–Ti": "1.92 to 2.51"}, "to_the_nearest_other_copy_Å": "2.62 to 3.10", "work_function_eV": 3.5, "largest_move_of_a_slab_atom_Å": 0.63, "the_last_copy_is_bonded": "C to 2 Al and 1 Ti; C to 2 Al and 2 Ti", "the_last_copy's_wavenumbers_cm-1": "271 389 455 500 532 721 979 1205 3000", "structure_Å": "C 1.93 4.13 0.18; C 1.18 3.12 0.87; H 1.49 2.78 1.87; C -2.16 6.91 0.24; C -1.30 6.01 0.96; H -1.64 5.52 1.89; C 6.17 9.64 0.26; C 6.81 8.51 0.87; H 6.37 8.05 1.78; C 2.27 7.15 0.23; C 2.97 8.25 0.87; H 2.59 8.63 1.83; C 10.18 1.49 0.16; C 9.39 2.44 0.93; H 9.76 2.77 1.91; C 4.22 5.15 1.99; C 4.27 6.05 2.83; H 4.28 6.79 3.61; C 6.52 4.26 0.11; C 7.12 5.32 0.83; H 6.79 5.52 1.86; C 8.18 11.68 2.04; C 8.12 10.72 2.83; H 8.06 10.00 3.62; C -1.99 9.80 0.32; C -1.25 10.86 0.93; H -1.55 11.27 1.91; C 5.81 1.25 0.29; C 5.11 2.24 1.00; H 5.40 2.62 2.00"}}, {"copies": 12, "per_nm²": 8.8, "mean_of_all_copies_eV": {"rev-vdW-DF2": 2.87, "r²SCAN+rVV10": 3.14, "optB88-vdW": 2.79, "RPBE": 3.56}, "in_rev-vdW-DF2": {"copies_by_their_bonds": {"C to 2 Al and 1 Ti; C to 2 Al and 2 Ti": 7, "C to 2 Al": 2, "C to 1 Al; C to 2 Al": 2, "C to 1 Al and 2 Ti; C to 2 Al and 1 Ti": 1}, "bonds_to_the_slab_Å": {"C–Al": "1.96 to 2.52", "C–Ti": "1.96 to 2.44"}, "to_the_nearest_other_copy_Å": "2.72 to 3.09", "mean_bader_charge_e": -2.11, "work_function_eV": 3.4, "largest_move_of_a_slab_atom_Å": 1.0, "the_last_copy_is_bonded": "C to 2 Al and 1 Ti; C to 2 Al and 2 Ti", "the_last_copy's_wavenumbers_cm-1": "370 434 445 538 592 809 1034 1104 2943", "structure_Å": "C 10.11 1.49 0.09; C 9.42 2.53 0.81; H 9.82 2.87 1.78; C -2.07 6.88 0.32; C -1.44 5.72 0.88; H -1.87 5.22 1.77; C 4.13 5.06 1.97; C 4.18 5.95 2.83; H 4.19 6.68 3.62; C 0.07 8.33 2.43; C 0.24 7.23 2.98; H 0.40 6.34 3.55; C 8.08 11.76 1.99; C 7.97 10.86 2.83; H 7.85 10.17 3.64; C 2.19 7.17 0.22; C 2.94 8.17 0.93; H 2.65 8.47 1.95; C 5.67 -0.78 0.30; C 5.92 0.61 0.61; H 5.84 1.02 1.62; C 6.35 4.11 0.19; C 7.01 5.24 0.80; H 6.73 5.52 1.83; C 8.21 -0.45 2.04; C 8.33 0.31 3.00; H 8.45 0.97 3.84; C 6.25 9.60 0.19; C 6.96 8.49 0.82; H 6.54 8.08 1.76; C 1.83 4.19 0.19; C 1.14 3.14 0.86; H 1.43 2.81 1.87; C -1.99 9.99 0.37; C -1.32 11.21 0.86; H -1.77 11.73 1.72"}}, {"copies": 16, "per_nm²": 11.7, "mean_of_all_copies_eV": {"rev-vdW-DF2": 3.12, "r²SCAN+rVV10": 3.42, "optB88-vdW": 3.02, "RPBE": 3.81}, "in_rev-vdW-DF2": {"copies_by_their_bonds": {"C to 1 Al": 3, "C to 1 Al; C to 2 Al": 3, "C to 2 Al and 1 Ti; C to 2 Al and 2 Ti": 3, "C to 1 Al and 3 Ti; C to 2 Al and 2 Ti": 2, "C to 1 Al and 2 Ti; C to 2 Al and 2 Ti": 2, "C to 2 Al": 1, "C to 2 Al and 2 Ti; C to 3 Al and 2 Ti": 1, "C to 1 Al; C to 3 Al and 1 Ti": 1}, "bonds_to_the_slab_Å": {"C–Al": "1.92 to 2.48", "C–Ti": "1.92 to 2.40"}, "to_the_nearest_other_copy_Å": "2.72 to 3.33", "work_function_eV": 3.34, "largest_move_of_a_slab_atom_Å": 1.73, "the_last_copy_is_bonded": "C to 1 Al; C to 3 Al and 1 Ti", "the_last_copy's_wavenumbers_cm-1": "203 311 387 462 508 615 892 1376 3076", "structure_Å": "C -0.07 3.67 2.26; C -0.01 3.38 3.45; H 0.03 3.10 4.49; C 4.91 6.49 3.04; C 4.62 6.44 4.22; H 4.38 6.41 5.27; C 3.57 6.92 -0.95; C 3.81 7.79 0.18; H 3.24 7.60 1.12; C 3.46 10.16 2.11; C 3.10 10.72 3.16; H 2.76 11.11 4.10; C 4.15 -0.43 1.91; C 3.97 0.49 2.71; H 3.77 1.23 3.47; C -1.92 9.62 0.22; C -2.39 8.79 1.31; H -1.74 8.72 2.21; C -2.78 6.02 0.33; C -1.37 6.02 0.64; H -1.15 5.92 1.72; C 8.53 6.95 3.48; C 8.60 6.78 4.69; H 8.64 6.63 5.75; C 6.88 7.61 0.44; C 6.61 9.06 0.52; H 6.08 9.31 1.47; C 8.35 2.52 2.35; C 8.91 3.40 2.99; H 9.36 4.23 3.52; C 7.25 1.78 -0.50; C 6.03 1.57 0.33; H 5.94 2.14 1.29; C -4.01 11.77 2.04; C -3.89 10.92 2.93; H -3.79 10.27 3.78; C 2.13 1.45 0.05; C 2.73 2.59 0.73; H 2.27 2.88 1.69; C 5.49 4.84 0.15; C 6.72 4.40 0.78; H 6.74 4.13 1.84; C 10.01 1.36 -0.06; C 9.46 0.29 0.69; H 9.96 0.01 1.63; C 1.80 5.55 0.59; C 1.55 6.08 1.80; H 1.91 5.85 2.80"}}], "denser_layers": "With 17 copies PET-MAD's relaxations left no such layer: two copies came within bonding distance (19 starts); one of the slab's atoms left its site (13 starts). DFT didn't try that count. So the last row is where the search ended, and a real layer may saturate before or after it.", "lower_structures": ["In rev-vdW-DF2, with 16 in the cell, a start in which one of the slab's atoms left its site ended 0.22 eV a cell lower, so that layer is at best metastable."], "whether_the_methods_agree_on_further_copies": {"margin_eV": 0.05, "on_each_member's_sign": {"agree": 5, "disagree": 0}, "on_each_pair's_order": {"agree": 9, "disagree": 0, "too_close_to_tell": 1}}, "doubts": ["Some of these results are doubtful; see the notes after them."], "notes_on_the_results": {"doubts": ["With 12, 16 in the cell, atoms of the slab move by up to 1.7 Å, which the listed structures don't show. So those energies include a lifting of atoms or a rebuilding of the face, which wasn't searched for itself. They can lie several eV a cell above the lowest, so no further copy's energy is listed between such a row and the next."]}, "run_times": ["a search for a fragment's layers with the learned potential PET-MAD (144 atoms): 3,497 s on 16 vCPUs (AMD EPYC).", "anneals by molecular dynamics, and relaxations with a learned potential, and not DFT, 7 runs (87 to 132 atoms): 81 to 129 s each on one shared H100.", "relaxations with a learned potential, and not DFT, 7 runs (87 to 132 atoms): 1 to 3 s each on one shared H100.", "rev-vdW-DF2 relaxation of a slab in our DFT code, 28 runs (84 to 132 atoms): 24 to 756 s each on 16 vCPUs (AMD EPYC, Intel Xeon).", "rev-vdW-DF2 single point on a slab in our DFT code, with a search for lower electronic states, 9 runs (84 to 132 atoms): 22 to 918 s each on 16 vCPUs (AMD EPYC, Intel Xeon).", "r²SCAN+rVV10 single point on a slab in our DFT code, with a search for lower electronic states, 8 runs (84 to 132 atoms): 122 to 312 s each on 16 vCPUs (AMD EPYC).", "optB88-vdW single point on a slab in our DFT code, with a search for lower electronic states, 8 runs (84 to 132 atoms): 37 to 84 s each on 16 vCPUs (AMD EPYC).", "RPBE single point on a slab in our DFT code, with a search for lower electronic states, 8 runs (84 to 132 atoms): 27 to 98 s each on 16 vCPUs (AMD EPYC).", "rev-vdW-DF2 force constants of an adsorbate by finite differences in our DFT code, 7 runs (87 to 132 atoms): 394 to 514 s each on 16 vCPUs (AMD EPYC)."]}